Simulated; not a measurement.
{"series": "Ions by the loss of py from Ga(py)X3, in the gas", "what_changes": "the ligand X", "about": "These values are gathered from the members' own records, and the series may have further members that aren't given here. A pair of members is compared in the methods that have both. The methods disagree on it if two put it in opposite orders, each by more than any stated margin, and it's otherwise too close to tell if one is within that margin. Signs are counted likewise. A percentage is null where the mean size is within the margin. Agreement between methods doesn't show that they're right.", "quantities": [{"quantity": "the threshold at 0 K of dissociative ionisation, in eV", "methods_and_checks": ["A threshold is the least energy that an electron has to bring for the parts at rest, with no barrier or resonance calculated, and a negative one means that the step gives out energy. Single points in PySCF, in a triple-zeta basis with diffuse functions (quadruple zeta for CCSD(T)), on ωB97X-D3(BJ) structures, with a shared spin–orbit shift and, unless the value is vertical, zero-point energy. A member may never have been made. Each ion has the lowest form that any start reached. Other isomers weren't searched for, and may lie lower. The check that follows covers only the members that are marked as within it. On 16 measured thresholds of dissociative ionisation (of halomethanes, three hydrides and three carbonyls), ωB97M-V is off by a mean of 0.25 eV (2.1%), which passes the limit of 3% that was set beforehand, as do its trends."], "members": [{"member": "e⁻ + GaH3(py) → GaH3⁺ (as loosely held pieces) + pyridine + 2 e⁻ (X = H)", "note": "GaH3⁺ has 1 stretched or broken Ga–H bond (2.17 Å). Without the long bond, its pieces are GaH2 (Hirshfeld charge +0.82) and H (Hirshfeld charge +0.18). So this value isn't comparable with an intact ion's.", "ωB97M-V": 11.16, "PBE0-D3(BJ)": 11.05, "r²SCAN-D4": 11.17, "B2GP-PLYP-D3(BJ)": 11.13, "CCSD(T)": 11.28}, {"member": "e⁻ + GaMe3(py) → GaMe3⁺ + pyridine + 2 e⁻ (X = Me)", "ωB97M-V": 9.34, "PBE0-D3(BJ)": 9.21, "r²SCAN-D4": 9.17, "B2GP-PLYP-D3(BJ)": 9.37}, {"member": "e⁻ + GaF3(py) → GaF3⁺ + pyridine + 2 e⁻ (X = F)", "ωB97M-V": 15.55, "PBE0-D3(BJ)": 15.38, "r²SCAN-D4": 15.25, "B2GP-PLYP-D3(BJ)": 15.85}, {"member": "e⁻ + GaBr3(py) → GaBr3⁺ + pyridine + 2 e⁻ (X = Br)", "ωB97M-V": 11.78, "PBE0-D3(BJ)": 11.62, "r²SCAN-D4": 11.62, "B2GP-PLYP-D3(BJ)": 11.85}], "agreement": {"margin": 0.05, "all methods": {"on_each_member's_sign": {"agree": 4, "disagree": 0}, "on_each_pair's_order": {"agree": 6, "disagree": 0}}, "PBE0-D3(BJ) against ωB97M-V": {"on_each_member's_sign": {"agree": 4, "disagree": 0}, "on_each_pair's_order": {"agree": 6, "disagree": 0}, "mean_difference": -0.142, "mean_absolute_difference_as_percent_of_the_mean_size": 1.2, "mean_absolute_difference_in_changes_between_members_as_percent_of_their_mean_size": 1.1}, "r²SCAN-D4 against ωB97M-V": {"on_each_member's_sign": {"agree": 4, "disagree": 0}, "on_each_pair's_order": {"agree": 6, "disagree": 0}, "mean_difference": -0.155, "mean_absolute_difference_as_percent_of_the_mean_size": 1.3, "mean_absolute_difference_in_changes_between_members_as_percent_of_their_mean_size": 4.9}, "B2GP-PLYP-D3(BJ) against ωB97M-V": {"on_each_member's_sign": {"agree": 4, "disagree": 0}, "on_each_pair's_order": {"agree": 6, "disagree": 0}, "mean_difference": 0.0925, "mean_absolute_difference_as_percent_of_the_mean_size": 0.9, "mean_absolute_difference_in_changes_between_members_as_percent_of_their_mean_size": 5.4}}}, {"quantity": "the threshold at 0 K of dissociative attachment, with the electron on what remains, in eV", "methods_and_checks": ["A threshold is the least energy that an electron has to bring for the parts at rest, with no barrier or resonance calculated, and a negative one means that the step gives out energy. Single points in PySCF, in a triple-zeta basis with diffuse functions (quadruple zeta for CCSD(T)), on ωB97X-D3(BJ) structures, with a shared spin–orbit shift and, unless the value is vertical, zero-point energy. A member may never have been made. Each ion has the lowest form that any start reached. Other isomers weren't searched for, and may lie lower. Thresholds of attachment aren't checked against measurements."], "members": [{"member": "e⁻ + GaH3(py) → GaH3⁻ + pyridine (X = H)", "ωB97M-V": 0.67, "PBE0-D3(BJ)": 0.6, "r²SCAN-D4": 0.56, "B2GP-PLYP-D3(BJ)": 0.78, "CCSD(T)": 0.7}, {"member": "e⁻ + GaMe3(py) → GaMe3⁻ + pyridine (X = Me)", "ωB97M-V": 0.96, "PBE0-D3(BJ)": 0.89, "r²SCAN-D4": 0.86, "B2GP-PLYP-D3(BJ)": 1.03}, {"member": "e⁻ + GaF3(py) → GaF3⁻ + pyridine (X = F)", "ωB97M-V": -0.13, "PBE0-D3(BJ)": -0.15, "r²SCAN-D4": -0.17, "B2GP-PLYP-D3(BJ)": -0.01}, {"member": "e⁻ + GaBr3(py) → GaBr3⁻ + pyridine (X = Br)", "ωB97M-V": -0.63, "PBE0-D3(BJ)": -0.65, "r²SCAN-D4": -0.71, "B2GP-PLYP-D3(BJ)": -0.47}], "agreement": {"margin": 0.05, "all methods": {"on_each_member's_sign": {"agree": 3, "disagree": 0, "too_close_to_tell": 1}, "on_each_pair's_order": {"agree": 6, "disagree": 0}}, "PBE0-D3(BJ) against ωB97M-V": {"on_each_member's_sign": {"agree": 4, "disagree": 0}, "on_each_pair's_order": {"agree": 6, "disagree": 0}, "mean_difference": -0.045, "mean_absolute_difference_as_percent_of_the_mean_size": 7.5, "mean_absolute_difference_in_changes_between_members_as_percent_of_their_mean_size": 3.6}, "r²SCAN-D4 against ωB97M-V": {"on_each_member's_sign": {"agree": 4, "disagree": 0}, "on_each_pair's_order": {"agree": 6, "disagree": 0}, "mean_difference": -0.0825, "mean_absolute_difference_as_percent_of_the_mean_size": 13.8, "mean_absolute_difference_in_changes_between_members_as_percent_of_their_mean_size": 4.1}, "B2GP-PLYP-D3(BJ) against ωB97M-V": {"on_each_member's_sign": {"agree": 3, "disagree": 0, "too_close_to_tell": 1}, "on_each_pair's_order": {"agree": 6, "disagree": 0}, "mean_difference": 0.115, "mean_absolute_difference_as_percent_of_the_mean_size": 19.2, "mean_absolute_difference_in_changes_between_members_as_percent_of_their_mean_size": 5.0}}}]}